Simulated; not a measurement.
{"title": "A matched pair for the selective deposition of Ru: RuO₄, with no inhibitor, on H-covered Ru and on SiO₂", "precursor": "RuO₄ [ruthenium tetroxide]", "co-reactant": "H₂ [hydrogen]", "series": ["Selective deposition: RuO₄ [ruthenium tetroxide], with no inhibitor, on two surfaces. The first is each member in turn, and the second is amorphous SiO₂ with 4.1 OH per nm²", "Selective deposition: each precursor, with no inhibitor, on two surfaces. The first is Ru(0001), with a full layer of H in fcc hollows, and the second is amorphous SiO₂ with 4.1 OH per nm²"], "method": "Plane-wave PAW DFT, on periodic slabs. Learned potentials quenched any glass and proposed the poses and paths, and r²SCAN+rVV10 refined the lowest, so it gives the structures, bond lengths and charges. The other functionals' energies are single points on those structures, with hybrids only where the slab has a gap. A lower pose or path may exist, and only a few sorts of first reaction were searched.", "known_errors": "Such calculations failed our test of whether they predict a measured selectivity. A kinetic rule, which we fixed beforehand, turned their energies into a call of growth on one surface, on the other, or with no selectivity. It was right for 22 of 50 published cases (44%), where always saying “no selectivity” is right for 25. Of the 25 selective cases it got 6 and had 3 backwards, and it called 9 of the other 25 selective. Where all the functionals agreed it was right for 19 of 38. On 24 further cases it got 11, as does that same guess. This tests the slabs, the energies and that rule together, and says nothing of any one energy's accuracy. The simpler comparisons of rates that are given here weren't tested themselves, and neither they nor the methods' agreement should be read as a forecast of whether or where a film grows. Each surface is one small, ideal patch, which is taken to stay as it is. A rate is that of the most reactive site that was found, however scarce, so a face with few such sites can seem as reactive as one with many. Steps, grain boundaries, dirt, later reactions, the precursor's decomposition in the gas and the growth of nuclei are left out, so a ratio of first steps' rates isn't a film's selectivity. This method's transition states missed our check against measurements: r²SCAN+rVV10 put 18 of 19, mostly of small molecules on silicon and metals, lower against the gas than experiments do, and was off by 0.38 eV on average (76% of their mean size, or 3.7 decades in a rate at 250 °C), and rev-vdW-DF2 by 0.30 eV (59%). A second check judged r²SCAN+rVV10's mean errors by pass marks that we fixed beforehand. Its measurements are mostly of small molecules, and its desorptions mostly of weakly bound ones, near 200 K. The 55 free-energy barriers to desorption from metals were 22% off, mostly too high, which passes, but is no better than guessing one value for all (rev-vdW-DF2 was 30% off, mostly too low, and misses). Without Au and Ag r²SCAN+rVV10's error is 32%, which would miss. The 31 on bare oxides and graphite were 18% off, which passes (rev-vdW-DF2 was 29% off, and misses). The 20 prefactors of desorption were 1.5 decades off, mostly too high, which only just passes, but is no better than guessing one value for all. The 16 free-energy barriers to a first reaction on metals were 26% off, mostly too low, which misses (rev-vdW-DF2 was 26% off, mostly too low, and misses). The 14 free-energy barriers to a layer's decomposition on metals were 51% off, mostly too high, which misses, and is no better than guessing one value for all (rev-vdW-DF2 was 50% off, and misses). The worst was four times too high, in a perfect layer that left its fragments no free site, and 3 more layers gave no value. The 10 chances that a precursor reacts at a collision were 4.2 decades off, too high in 8, which misses, and is no better than guessing one value for all (rev-vdW-DF2 was 4.0 decades off, too high in 8, and misses). About half of those references are our estimates from the dose that saturates a face, whereas the calculation is for its best site. The 12 chances that H₂ or CH₄ reacts at a collision with a metal were 1.6 decades off, too high in 12, which passes (rev-vdW-DF2 was 1.0 decades off, too high in 10, and passes). The 43 full layers' densities were 27% off, which misses. On metals the outcome was right for 42 of 43 molecules that react on heating, and 18 of 27 that leave whole, which misses. Another 5 of its slowest cases hadn't ended. No rate was checked for a precursor of Mo, Ru or Hf, on a native oxide, or for any precursor on a layer. The SiO₂ slab isn't in its lowest form. The values here count from the slab as it was prepared, unless they say otherwise.", "definitions": "Energies are electronic ones, in eV, with no zero-point term. A binding energy, a top and a reaction energy count from the surface and the molecule apart, and are negative where they lie lower. A reaction's top is its highest saddle, or what stands in for one, and its products may lie higher still. Its barrier is that top above the whole molecule's bound state, as it's given. No barrier was searched between that state and the gas or a path's start, so the desorption barrier is taken as the binding's size. A reaction's values are those of the site where its path was followed, and its product may lie lower at another. A table of the fastest reaction's rates takes each method's own fastest at each temperature. A star marks what is bound to the surface, and ·H a molecule or ligand that has taken up a hydrogen.", "rates": {"about": "Rates are by transition-state theory, from each named method's energies on r²SCAN+rVV10's structures, with a value for each temperature. The spread is the range of the methods' logarithms. rev-vdW-DF2 and optB88-vdW are close kin, so their agreement shows little. Gases are ideal, with their translation, rigid rotation, symmetry number and spin. Calculated vibrations are r²SCAN+rVV10's harmonic ones, of the whole molecule and of the surface's light atoms that it engages. A small imaginary one counts as real, and any under 50 cm⁻¹ is raised to that. Estimated vibrations come from a rule of ours, which turns a gas's rigid motions into soft vibrations and is fitted to calculated ones, so their prefactors are only typical ones. On 919 calculated states, most of them outside that fit, it misses the free energy's thermal part by 12% on average (about 13-fold in a rate at 280 °C), and by far more with bulky ligands, so it's shifted to match a like calculated state where there is one. Every site is taken to cover 0.2 nm², to match the calculated one, to ignore its neighbours and to trap each molecule that strikes it while it's empty. Desorption follows from that by detailed balance. “At once” marks a constant over kT/h, about 10¹³ s⁻¹, where this theory fails and no spread is given. A reaction's rate is how fast an unreacted site is converted for good, if that were its only reaction. A product can fall back until its by-product leaves, or until a further step uses it up, which is assumed to take a second. Only the time that a site spends unreacted is counted, so a rate can exceed that step's. An H atom that splits off an arriving molecule on a metal is assumed not to return. The rate includes the wait for a molecule, so it can't exceed the collisions, and methods that all reach that limit may still differ on the barrier. Tunnelling, other conformers and a weakly bound molecule's free gliding are left out, so the spread isn't the whole error. These are single steps on an ideal face, and not rates of growth.", "celsius": [150, 250, 350], "pressures_Pa": {"precursor": 10, "co-reactant": 100}}, "surfaces": {"H-covered Ru": {"is": "Ru(0001), with a full layer of H in fcc hollows", "work_function_eV": {"r²SCAN+rVV10": 5.07}}, "SiO₂": {"is": "amorphous SiO₂ with 4.1 OH per nm²", "note": "This is one patch of 1.5 nm² of one glass, whose sites differ from each other and from other patches'. It has strained small rings, and hollows about 5 Å deep.", "slab's_band_edges_from_the_vacuum_eV": {"r²SCAN+rVV10": {"highest_filled": -8.15, "lowest_empty": -1.93}, "HSE06-D3(BJ)": {"highest_filled": -9.09, "lowest_empty": -1.75}}}}, "precursor_on_the_clean_surfaces": {"SiO₂": {"cell": "1.45 nm², 101 atoms before the gas, 1×1 k-points and 540 eV", "whole_molecule": {"held_by": "no bond or hydrogen bond, going by distances", "shortest_distances_Å": {"its Ru to the face's O": 3.24}, "bader_charge_of_the_bound_molecule_e": -0.02, "binding_energy_eV": {"r²SCAN+rVV10": -0.64, "rev-vdW-DF2": -0.49, "optB88-vdW": -0.7, "HSE06-D3(BJ)": -0.7, "ωB97M-V": -0.62, "spread": "0.21 eV (33%)"}, "vibrations": "calculated", "desorption": {"log10_prefactor_per_second_at_250_C": 15.2, "log10_rate_constant_per_second": {"r²SCAN+rVV10": [8.9, 10.1, 10.9], "rev-vdW-DF2": [10.6, 11.5, 12.1], "optB88-vdW": [8.2, 9.5, 10.4], "HSE06-D3(BJ)": [8.2, 9.6, 10.5], "ωB97M-V": [9.1, 10.3, 11.1], "spread": [2.4, 2.0, 1.7]}}}, "fastest_reaction_by_r²SCAN+rVV10_at_250_C": {"equation": "O–H* + RuO₄ → O–RuO₃(OH)*", "doubts": ["Some of these results are doubtful; see the notes after them."], "sort": "addition of the face's O–H to its oxo ligand", "lengths_at_its_top_Å": {"O–H, parting": 1.39, "H–O, forming": 1.07, "Ru–O, forming": 2.22}, "bader_charge_of_the_gas's_atoms_at_its_end_e": -0.1, "barrier_eV": {"r²SCAN+rVV10": 1.28, "rev-vdW-DF2": 1.2, "optB88-vdW": 1.24, "HSE06-D3(BJ)": 1.5, "ωB97M-V": 1.59, "spread": "0.39 eV (30%)"}, "reaction_energy_eV": {"r²SCAN+rVV10": 0.51, "rev-vdW-DF2": 0.62, "optB88-vdW": 0.41, "HSE06-D3(BJ)": 0.64, "ωB97M-V": 0.67, "spread": "0.26 eV (51%)"}, "vibrations": "calculated", "log10_prefactor_per_second_at_250_C": 11.0, "notes_on_the_results": {"doubts": ["By r²SCAN+rVV10 at 250 °C its product mostly falls back, so its rate rests on the assumed further step, and would be higher if that is quicker."]}}, "log10_rate_of_the_fastest_reaction_per_site_per_second": {"r²SCAN+rVV10": [-19.1, -17.8, -16.9], "rev-vdW-DF2": [-20.4, -18.8, -17.7], "optB88-vdW": [-17.9, -16.8, -16.0], "HSE06-D3(BJ)": [-20.7, -19.1, -17.9], "ωB97M-V": [-21.1, -19.4, -18.2], "spread": [3.2, 2.6, 2.2]}}}, "co_reactant_on_the_clean_surface": {"H-covered Ru": {"cell": "1.01 nm², 80 atoms before the gas, 3×3 k-points and 510 eV", "whole_molecule": {"held_by": "no bond or hydrogen bond, going by distances", "shortest_distances_Å": {"its H to the face's Ru": 3.38}, "bader_charge_of_the_bound_molecule_e": -0.01, "binding_energy_eV": {"r²SCAN+rVV10": -0.04, "rev-vdW-DF2": -0.04, "optB88-vdW": -0.06, "spread": "0.02 eV"}, "vibrations": "calculated", "desorption": {"log10_prefactor_per_second_at_250_C": 11.2, "log10_rate_constant_per_second": {"r²SCAN+rVV10": [11.7, 11.7, 11.6], "rev-vdW-DF2": [11.7, 11.7, 11.6], "optB88-vdW": [11.6, 11.5, 11.5], "spread": [0.1, 0.2, 0.1]}}}, "fastest_reaction_by_r²SCAN+rVV10_at_250_C": {"equation": "H₂ → H* + H*", "doubts": ["Some of these results are doubtful; see the notes after them."], "sort": "scission of its H–H bond", "lengths_at_its_top_Å": {"H–H, parting": 1.41}, "bader_charge_of_the_gas's_atoms_at_its_end_e": -0.11, "barrier_eV": {"r²SCAN+rVV10": 0.73, "rev-vdW-DF2": 0.85, "optB88-vdW": 1.01, "spread": "0.28 eV (38%)"}, "top_eV": {"r²SCAN+rVV10": 0.69, "rev-vdW-DF2": 0.8, "optB88-vdW": 0.95, "spread": "0.26 eV (38%)"}, "reaction_energy_eV": {"r²SCAN+rVV10": 0.49, "rev-vdW-DF2": 0.62, "optB88-vdW": 0.72, "spread": "0.23 eV (47%)"}, "vibrations": "calculated", "log10_prefactor_per_second_at_250_C": 9.1, "notes_on_the_results": {"doubts": ["By r²SCAN+rVV10 at 250 °C its H could return within a second, so its rate holds only if that H is carried off.", "Its reaction energy is that of a lower form of the product, to which no way was calculated."]}}, "log10_rate_of_the_fastest_reaction_per_site_per_second": {"r²SCAN+rVV10": [-4.2, -2.7, -1.7], "rev-vdW-DF2": [-5.6, -3.8, -2.6], "optB88-vdW": [-7.4, -5.2, -3.8], "spread": [3.2, 2.5, 2.1]}}}, "run_times": {"about": "Measured hours of all the calculations that this pair draws on, most of which other records share. A card is a GPU.", "programs": ["dft", "dft", "PET-MAD-S 1.6.0", "simple-dftd3 1.7"], "r²SCAN+rVV10": {"core_hours": 468.36}, "rev-vdW-DF2": {"core_hours": 31.78}, "optB88-vdW": {"core_hours": 35.58}, "HSE06-D3(BJ)": {"core_hours": 0.04, "card_hours": 0.03}, "ωB97M-V": {"core_hours": 0.08, "card_hours": 0.05}, "searches, and other runs": {"core_hours": 87.46, "card_hours": 0.03}}}